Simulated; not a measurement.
{"formula": "ZnFe5O8", "space_group": "I-4m2", "property": "band gap", "method": {"name": "HSE06, without phonons or spin–orbit coupling", "program": "dft", "known_error": "In our tests on 44 magnetic insulators of 3d metals, HSE06 missed the measured gap, mostly an edge of absorption, by 0.7 eV on average, and was usually too wide."}, "notes": ["Those differ slightly, which adds to the error of any difference between the runs, and can by itself fail a check.", "The least direct gap is taken within one spin.", "HSE06 can hold up moments and open a false gap in a compound that is really a metal, as many with one d electron or a mixed valence are.", "Coordinates of k are in the reciprocal axes of the conventional cell.", "The remaining notes are on the crystal's structure and ground state.", "r²SCAN+U can choose the wrong magnetic order, or give one to a crystal that really has none.", "With a U, an order of the d orbitals can distort a crystal far more than it really does."], "caution": "Some of these results are doubtful; see the notes after them.", "structure": {"cell": {"a": 5.963, "c": 8.555}, "sites": [["Zn", "2a", 0, 0, 0], ["Fe", "2c", 0, 0.5, 0.25], ["Fe", "8i", 0.2493, 0, 0.3749], ["O", "8i", 0.2311, 0, 0.612], ["O", "8i", 0.268, 0, 0.1363]], "relaxed_in": "r²SCAN+U (U = 2.5 eV on Fe)", "starting_structure": "a calculated one from the Materials Project"}, "values": {"band_gap_eV": 0.64, "gap_type": "between opposite spins", "valence_top_at": "zone-boundary point k = (0, 0, 1)", "conduction_bottom_at": "Γ", "least_direct_gap_eV": 2.27, "least_direct_gap_at": "Γ", "sizes_of_the_largest_moments_within_atomic_spheres_μB": {"Fe": 4.05, "O": 0.3}}, "ground_state": {"method": "r²SCAN+U", "program": "dft", "energy_above_hull_meV_per_atom": 8, "band_gap_eV": 0.19, "magnetic_order": "ferrimagnetic"}, "notes_on_the_results": {"notes": ["The valence top is in the majority spin, and the conduction bottom in the other.", "HSE06's state is the lower of two that were found with the d or f orbitals filled differently, by 4 meV per atom.", "The remaining notes are on the crystal's structure and ground state.", "The crystal's structure is within 0.1 Å of space group F-43m.", "The crystal's relaxation began in space group F-43m with 14 atoms in the primitive cell, and didn't keep that symmetry."]}, "run_times": {"this_property": ["HSE06 single point with band energies (14 atoms, 75 k-points, bands at 4 k-points, spin-polarised): 63 s on 16 vCPUs (AMD EPYC).", "PBEsol+U single point (14 atoms, 16 k-points, spin-polarised): 7 s on 4 vCPUs (AMD EPYC).", "PBEsol+U search for the lowest filling of the orbitals (14 atoms, 16 k-points, spin-polarised, light settings): 15 s on 4 vCPUs (AMD EPYC).", "PBEsol+U single point (14 atoms, 16 k-points, spin-polarised): 9 s on 4 vCPUs (AMD EPYC).", "HSE06 single point with band energies, 2 runs (14 atoms, 75 k-points, spin-polarised): 2.2 min (bands at 4 k-points) and 3.7 min (bands at 8 k-points) on 16 vCPUs (AMD EPYC).", "Together these used 1.9 vCPU-hours."]}}